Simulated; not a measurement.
{"material": "amorphous Si₅₆B₂₄Sr₂₀ oxide", "nominal_atomic_percent": {"B": 8.96, "O": 62.69, "Si": 20.9, "Sr": 7.46}, "how_its_cells_were_made": "The learned potential PET-MAD-S 1.6 cooled 6 melts of about 100 atoms (starting temperature 4100 to 4300 K) at 110 to 120 K/ps, with its pressure corrected to DFT's, to 45% of their starting temperature, and then to 300 K in a few ps. VASP, in r²SCAN+rVV10 without spin, then relaxed each glass's atoms and volume at 0 K. Springs kept the hot anions from pairing. So fast a quench leaves more disorder than a real glass has, and the composition may really crystallise or unmix.", "cell": "Number 1 of 6. One cell's values scatter about the glass's.", "atoms_in_the_cell": {"B": 8, "O": 62, "Si": 21, "Sr": 8}, "structure": {"method": "A learned potential's quench, last relaxed in r²SCAN+rVV10 by our DFT code.", "cubic_cell_side_angstrom": 11.31, "positions_angstrom": {"B": [[10.96, 9.73, 4.94], [0.14, 0.58, 10.94], [7.62, 2.88, 9.45], [6.74, 4.82, 1.52], [6.05, 4.61, 10.52], [6.94, 10.47, 3.9], [1.3, 2.7, 10.46], [10.67, 5.91, 9.8]], "O": [[5.58, 2.0, 4.02], [8.03, 5.09, 1.88], [1.9, 2.77, 0.32], [3.14, 5.59, 10.21], [11.09, 10.66, 4.03], [3.15, 2.16, 2.82], [6.23, 9.27, 3.87], [9.2, 8.58, 7.73], [9.69, 6.7, 10.43], [5.21, 4.54, 4.68], [9.72, 7.07, 1.82], [1.2, 0.67, 6.91], [6.15, 5.38, 0.45], [5.44, 1.31, 0.67], [1.86, 5.63, 7.86], [5.19, 7.16, 4.82], [8.2, 1.88, 5.99], [7.58, 7.03, 3.53], [7.67, 3.67, 4.27], [6.75, 1.83, 9.67], [7.73, 10.85, 4.91], [2.28, 9.42, 1.12], [0.47, 5.79, 5.61], [11.17, 10.2, 8.31], [9.0, 10.41, 9.69], [6.25, 0.28, 6.99], [5.25, 9.84, 0.82], [0.61, 9.49, 5.92], [0.64, 5.95, 10.33], [3.08, 5.7, 5.59], [4.6, 11.29, 2.58], [1.54, 3.49, 6.23], [3.7, 6.11, 3.0], [9.83, 8.86, 5.04], [4.72, 7.6, 10.94], [5.98, 3.94, 2.28], [5.65, 5.61, 9.42], [4.09, 9.82, 9.7], [9.72, 4.0, 5.91], [2.46, 9.77, 7.7], [7.01, 11.19, 2.74], [7.41, 8.1, 5.94], [1.49, 3.6, 9.41], [1.05, 10.84, 10.68], [8.54, 8.76, 0.36], [3.49, 0.6, 4.94], [0.4, 1.69, 10.09], [8.61, 2.92, 8.59], [3.86, 7.53, 8.52], [7.34, 4.09, 10.15], [4.07, 1.3, 9.77], [5.06, 3.57, 10.7], [9.99, 2.2, 4.0], [10.61, 0.59, 0.61], [10.4, 5.16, 8.74], [7.39, 11.11, 0.42], [9.34, 6.5, 6.25], [1.83, 8.48, 9.95], [9.81, 5.57, 3.84], [6.64, 9.26, 9.97], [8.99, 11.12, 7.15], [11.15, 8.62, 0.31]], "Si": [[7.66, 0.39, 6.35], [5.2, 9.13, 10.67], [5.98, 11.25, 1.42], [1.24, 9.31, 11.24], [9.57, 10.1, 8.23], [4.37, 6.54, 9.73], [6.62, 7.84, 4.56], [5.33, 1.97, 10.45], [6.13, 3.5, 3.86], [4.23, 5.84, 4.48], [9.8, 7.76, 0.37], [1.76, 5.21, 9.41], [9.02, 8.1, 6.2], [4.17, 1.2, 3.64], [10.24, 5.46, 5.39], [8.77, 6.19, 2.78], [1.01, 10.43, 7.18], [1.77, 5.06, 6.32], [3.0, 8.87, 8.93], [8.93, 2.87, 4.96], [7.9, 9.94, 10.76]], "Sr": [[3.98, 0.68, 7.37], [3.54, 4.23, 1.35], [9.47, 0.33, 2.56], [2.95, 0.6, 0.68], [10.92, 2.68, 7.91], [1.2, 1.6, 4.63], [3.85, 8.66, 2.66], [8.13, 5.43, 8.32]]}}, "density": {"method": "The volume that VASP's r²SCAN+rVV10 gave after the learned potential's quench.", "known_error": "It was 4% from the measured density (root mean square) in 45 oxide glasses and dense films.", "g_per_cm3": 2.72}, "thermal_conductivity": {"method": "Calculated by the harmonic theory of Allen and Feldman, in r²SCAN+rVV10 without spin, by our plane-wave PAW DFT code. That relaxed the cell's atoms again at its volume, to 0.003 eV/Å, and found its force constants by perturbation theory, at 500 eV and Γ. They were interpolated to 4×4×4 wavevectors, with the long-ranged forces of the Born charges. A mode's diffusivity sums its couplings to the others by the heat flux, and we gave that sum's delta function a Gaussian's standard deviation of 1.5 meV, which is four spacings of the lower half of the modes. The modes have Bose–Einstein statistics, and the structure is frozen at every temperature. Anharmonicity, the long free paths of sound waves, any electrons' heat and a film's interfaces are left out.", "known_error": "It usually reads low, and it failed its check on films. For about 55 bulk oxide glasses at room temperature, it gave a median 0.8 of the measured value, and 0.65 to 1.1 for eight in ten. About a quarter of those were measured as diffusivities, which we multiplied by our own heat capacities. For 19 oxide and nitride films the median was 0.8 too, but that range was 0.5 to 1.6, and it predicted the changes between one laboratory's films no better than assuming none. In–Zn and In–Ga–Zn oxides read 0.45 to 0.75, and no oxide of Hf or Zr could be checked. Other temperatures are nearly unchecked, and the cold values can be much lower still, as Si₃N₄'s was at 100 K.", "at_300_k_w_per_m_k": 0.693, "along_x_y_and_z_at_300_k_w_per_m_k": [0.766, 0.704, 0.61], "by_temperature_w_per_m_k": {"100 K": 0.381, "150 K": 0.501, "200 K": 0.585, "250 K": 0.647, "300 K": 0.693, "400 K": 0.758, "500 K": 0.8, "600 K": 0.827}}, "dielectric_response": {"method": "Perturbation theory in r²SCAN+rVV10 by our DFT code, on a shifted 2×2×2 mesh, with the ions' part from the harmonic modes at Γ. One soft mode can dominate that part in a cell.", "known_error": "These weren't themselves checked against measurements. In 356 oxide cells both constants were a median 2% above those of a method in VASP, whose static constant erred by about 25% against measured oxides. That one was 1.6 to 1.8 times too high for five of nine films with much La or Zr, and only 0.4 to 0.6 of the four highest measured constants, those of Nb₂O₅, SrTa₂O₆, LaLuO₃ and a bismuth borate.", "electronic_dielectric_constant": 2.34, "static_dielectric_constant": 6.58, "mean_born_charges_e": {"B": 2.13, "O": -1.67, "Si": 3.19, "Sr": 2.39}}, "run_times": ["r²SCAN+rVV10 relaxation, perturbation theory with a field and Allen–Feldman sums in our DFT code (99 atoms): 439 s on 16 vCPUs (AMD EPYC)."]}